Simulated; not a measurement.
{"material": "In₀.₁₂₅Al₀.₈₇₅N/In₀.₃₁₂₅Al₀.₆₈₇₅N on Mg₀.₀₆₂₅Zn₀.₉₃₇₅O(0001)", "family": "junctions of wurtzite nitrides and oxides", "design": {"substrate": "Mg0.0625Zn0.9375O", "face": "0001", "first": "In0.125Al0.875N", "second": "In0.3125Al0.6875N"}, "junction": "In₀.₁₂₅Al₀.₈₇₅N/In₀.₃₁₂₅Al₀.₆₈₇₅N on Mg₀.₀₆₂₅Zn₀.₉₃₇₅O(0001)", "substrate": "Mg0.0625Zn0.9375O", "face": "0001", "method": "VASP 6.6.1, with our DFT code for larger cells. Each layer is strained to the substrate's lattice and relaxed in r²SCAN+rVV10. Its band edges are HSE06's, plus the shift that spin–orbit coupling gives the valence edge in r²SCAN. A superlattice of the two, relaxed in r²SCAN, lines them up. An alloy's conduction edge is the centre of its lowest unfolded valley. For the second layer, our DFT code then relaxed the small cell and several random ones of 256 atoms in r²SCAN+rVV10, under the same strain, and calculated their levels in HSE06. The random cells' mean edges take the place of the small cell's. They are lined up with that cell by the mean potential at their atoms. The two programs' energies are matched at the small cell's highest filled and lowest empty levels, and our DFT code's unfolded weights are scaled to match VASP's in the small cell. The superlattice, the spin–orbit shift and the structures that are shown are the small cell's.", "check_against_measurements": {"summary": "Against ten measured wurtzite junctions, all with GaN or ZnO as one side, changes in the barrier for holes were worse than predicting none. That comes from ScAlN on GaN, which missed a second-hand value (Jin et al., 2020, as quoted by Lonergan et al., 2026) by 0.79 eV. Our DFT code gives the same barrier within 0.01, and the cause is unchecked. Scandium was left out of these rules after that was seen. The other nine missed by 0.07 on average, where their measured barriers average only 0.11 and none is over 0.25, so they miss the bar too. Of four barriers for electrons, two came out at about half the measured value, and one at over twice it. Larger barriers are unchecked, and the gaps weren't scored.", "properties": {"barrier for electrons": {"bar": "missed, with only four measured junctions against the six needed, which were 0.18 eV off on barriers that average 0.33", "least_change_taken_as_resolved": "0.35 eV"}, "barrier for holes": {"bar": "missed, with an error in a change of 0.25 eV, or 0.09 without one junction with scandium, where predicting no change has 0.17 and the bar is half of that", "least_change_taken_as_resolved": "0.35 eV"}}, "failed": {"barrier for holes, counting one junction with scandium, which was then left out of the family": "an error in a change of 0.25 eV, against a bar of 0.09 and 0.17 for predicting no change"}}, "limits": "The atoms are at rest and the interfaces abrupt. Each layer is taken as coherent and uniform, whether or not it could be grown so. This method's gaps are mostly too small, by up to about 0.3 eV in cubic III–V compounds, 0.5 in cubic II–VI ones and 0.9 in ZnO, so it can close a narrow gap that is really open. On this polar face the layers' polarisation gives them fields. The barriers are the steps at the interfaces, without those. In the second layer, the small cell lines indium up in a chain, which tends to lift and split its top valence levels. That is why the edges are from larger cells. The splitting and the structures that are shown, the superlattice's too, have the chain, and aren't the random alloy's. The random cells' standard errors are only from the scatter between them, and their edges aren't known to have converged with their size. In the second layer, the highest level of some random cells is a tail state with little of Γ's weight, and their band itself lies lower. The alloy of the first layer has only its small cell. An alloy's small cell can split its top valence bands without any strain, which lifts its valence edge. The small cell also mixes the valleys, so the conduction edge can lie 0.3 eV or more above the cell's lowest level, and is then uncertain by about 0.1. The line-up is the mean over two cuts of the alloy's cell, of which the first is shown. The check against measurements was made without the larger cells, so it doesn't test that step.", "definition": "A barrier is the step in energy that a carrier meets in passing from the first layer into the second, as the mean of the superlattice's two interfaces. For electrons it is the second layer's conduction edge less the first's, and for holes the first layer's valence edge less the second's.", "barriers_eV": {"HSE06": {"electrons": -0.837, "holes": -0.119}, "HSE06 with spin–orbit coupling": {"electrons": -0.837, "holes": -0.118}}, "alignment_as_calculated": "of type I, with both carriers in the second layer, though its smaller barrier is near enough to zero for the method's error to change the type", "fields_along_0001_in_the_superlattices_layers_MV_per_cm": [5.5, -3.8], "first_layer": {"material": "In0.125Al0.875N", "cell": "one special quasirandom structure of 32 atoms", "unstrained_a_by_Vegards_law_A": 3.157, "mean_strain_in_plane_percent": 2.28, "strain_along_growth_axis_percent": -1.29, "mean_tensile_stress_in_plane_GPa": 9.4, "mean_bond_lengths_A": {"Al–N": 1.923, "In–N": 2.115}, "band_gap_eV": {"HSE06": 4.146, "HSE06 with spin–orbit coupling": 4.147}, "HSE06_valleys_above_conduction_edge_eV": {"Γ": [0.0], "U": [1.63, 1.63, 1.63], "K": [2.11], "M": [2.22, 2.2, 2.22]}, "r2SCAN_splitting_of_top_two_valence_bands_by_strain_and_the_cells_low_symmetry_eV": 0.194, "structure_before_relaxing": {"cell_A": [[6.458, 0.0, 0.0], [-3.229, 5.593, 0.0], [0.0, 0.0, 9.99]], "symbols": ["In", "N", "Al", "N", "Al", "N", "Al", "N", "Al", "N", "In", "N", "Al", "N", "Al", "N", "Al", "N", "Al", "N", "Al", "N", "Al", "N", "Al", "N", "Al", "N", "Al", "N", "Al", "N"], "positions_A": [[0.0, 1.864, 1.249], [0.0, 1.864, 3.122], [1.614, 0.932, 3.746], [1.614, 0.932, 0.624], [0.0, 1.864, 6.244], [0.0, 1.864, 8.117], [1.614, 0.932, 8.741], [1.614, 0.932, 5.619], [-1.614, 4.661, 1.249], [-1.614, 4.661, 3.122], [0.0, 3.729, 3.746], [0.0, 3.729, 0.624], [-1.614, 4.661, 6.244], [-1.614, 4.661, 8.117], [0.0, 3.729, 8.741], [0.0, 3.729, 5.619], [3.229, 1.864, 1.249], [3.229, 1.864, 3.122], [4.844, 0.932, 3.746], [4.844, 0.932, 0.624], [3.229, 1.864, 6.244], [3.229, 1.864, 8.117], [4.844, 0.932, 8.741], [4.844, 0.932, 5.619], [1.614, 4.661, 1.249], [1.614, 4.661, 3.122], [3.229, 3.729, 3.746], [3.229, 3.729, 0.624], [1.614, 4.661, 6.244], [1.614, 4.661, 8.117], [3.229, 3.729, 8.741], [3.229, 3.729, 5.619]]}, "structure_after_relaxing": {"cell_A": [[6.458, 0.0, 0.0], [-3.229, 5.593, 0.0], [0.0, 0.0, 9.995]], "symbols": ["In", "N", "Al", "N", "Al", "N", "Al", "N", "Al", "N", "In", "N", "Al", "N", "Al", "N", "Al", "N", "Al", "N", "Al", "N", "Al", "N", "Al", "N", "Al", "N", "Al", "N", "Al", "N"], "positions_A": [[-0.0, 1.847, 1.17], [-0.0, 1.72, 3.303], [1.617, 0.917, 3.766], [1.758, 0.868, 0.563], [-0.0, 1.837, 6.266], [-0.0, 1.847, 8.186], [1.643, 0.924, 8.679], [1.625, 0.913, 5.687], [-1.622, 4.682, 1.165], [-1.744, 4.748, 3.072], [0.0, 3.768, 3.748], [0.0, 3.88, 0.587], [-1.636, 4.657, 6.274], [-1.641, 4.659, 8.161], [-0.0, 3.751, 8.666], [-0.0, 3.727, 5.889], [3.229, 1.851, 1.212], [3.229, 1.862, 3.162], [4.841, 0.917, 3.766], [4.7, 0.868, 0.563], [3.229, 1.868, 6.213], [3.229, 1.878, 8.109], [4.815, 0.924, 8.679], [4.833, 0.913, 5.687], [1.622, 4.682, 1.165], [1.744, 4.748, 3.072], [3.229, 3.749, 3.698], [3.229, 3.715, 0.634], [1.636, 4.657, 6.274], [1.641, 4.659, 8.161], [3.229, 3.717, 8.719], [3.229, 3.731, 5.632]]}}, "second_layer": {"material": "In0.3125Al0.6875N", "cell": "one special quasirandom structure of 32 atoms, and 12 random cells of 256 for its edges", "unstrained_a_by_Vegards_law_A": 3.24, "mean_strain_in_plane_percent": -0.34, "strain_along_growth_axis_percent": 0.68, "mean_tensile_stress_in_plane_GPa": -0.6, "mean_bond_lengths_A": {"Al–N": 1.918, "In–N": 2.11}, "band_gap_eV": {"HSE06": 3.19, "HSE06 with spin–orbit coupling": 3.193}, "standard_errors_of_the_random_cells_mean_eV": {"valence_edge": 0.027, "conduction_edge": 0.011, "gap": 0.035}, "small_cells_HSE06_valleys_above_its_own_conduction_edge_eV": {"Γ": [0.0], "U": [2.06, 2.05, 2.06], "K": [2.69], "M": [2.93, 2.88, 2.93]}, "small_cells_r2SCAN_splitting_of_top_two_valence_bands_by_strain_and_its_low_symmetry_eV": 0.051, "small_cells_own_highest_level_above_the_valence_edge_eV": 0.247, "structure_before_relaxing": {"cell_A": [[6.458, 0.0, 0.0], [-3.229, 5.593, 0.0], [0.0, 0.0, 10.425]], "symbols": ["In", "N", "Al", "N", "In", "N", "Al", "N", "In", "N", "Al", "N", "Al", "N", "Al", "N", "Al", "N", "In", "N", "Al", "N", "Al", "N", "In", "N", "Al", "N", "Al", "N", "Al", "N"], "positions_A": [[0.0, 1.864, 1.303], [0.0, 1.864, 3.258], [1.614, 0.932, 3.909], [1.614, 0.932, 0.652], [0.0, 1.864, 6.516], [0.0, 1.864, 8.471], [1.614, 0.932, 9.122], [1.614, 0.932, 5.864], [-1.614, 4.661, 1.303], [-1.614, 4.661, 3.258], [0.0, 3.729, 3.909], [0.0, 3.729, 0.652], [-1.614, 4.661, 6.516], [-1.614, 4.661, 8.471], [0.0, 3.729, 9.122], [0.0, 3.729, 5.864], [3.229, 1.864, 1.303], [3.229, 1.864, 3.258], [4.844, 0.932, 3.909], [4.844, 0.932, 0.652], [3.229, 1.864, 6.516], [3.229, 1.864, 8.471], [4.844, 0.932, 9.122], [4.844, 0.932, 5.864], [1.614, 4.661, 1.303], [1.614, 4.661, 3.258], [3.229, 3.729, 3.909], [3.229, 3.729, 0.652], [1.614, 4.661, 6.516], [1.614, 4.661, 8.471], [3.229, 3.729, 9.122], [3.229, 3.729, 5.864]]}, "structure_after_relaxing": {"cell_A": [[6.458, 0.0, 0.0], [-3.229, 5.593, 0.0], [0.0, 0.0, 10.475]], "symbols": ["In", "N", "Al", "N", "In", "N", "Al", "N", "In", "N", "Al", "N", "Al", "N", "Al", "N", "Al", "N", "In", "N", "Al", "N", "Al", "N", "In", "N", "Al", "N", "Al", "N", "Al", "N"], "positions_A": [[0.012, 1.877, 1.271], [0.129, 1.95, 3.453], [1.653, 0.951, 3.966], [1.75, 0.984, 0.517], [0.044, 1.859, 6.573], [-0.0, 1.848, 8.699], [1.639, 0.925, 9.119], [1.778, 0.867, 5.857], [-1.638, 4.655, 1.337], [-1.622, 4.655, 3.5], [0.014, 3.749, 4.035], [-0.024, 3.76, 0.429], [-1.597, 4.673, 6.522], [-1.626, 4.67, 8.451], [-0.013, 3.744, 9.071], [0.014, 3.875, 5.918], [3.207, 1.881, 1.217], [3.092, 1.96, 3.17], [4.791, 0.948, 3.968], [4.7, 1.003, 0.54], [3.225, 1.855, 6.589], [3.21, 1.862, 8.476], [4.804, 0.931, 9.111], [4.72, 0.857, 6.084], [1.63, 4.638, 1.276], [1.62, 4.507, 3.416], [3.214, 3.702, 4.007], [3.242, 3.578, 0.461], [1.614, 4.651, 6.588], [1.619, 4.651, 8.502], [3.232, 3.709, 9.054], [3.233, 3.709, 5.947]]}}, "superlattice_before_relaxing": {"cell_A": [[6.458, 0.0, 0.0], [-3.229, 5.593, 0.0], [0.0, 0.0, 30.705]], "symbols": ["In", "N", "Al", "N", "Al", "N", "Al", "N", "Al", "N", "In", "N", "Al", "N", "Al", "N", "Al", "N", "Al", "N", "Al", "N", "Al", "N", "Al", "N", "Al", "N", "Al", "N", "Al", "N", "In", "N", "Al", "N", "Al", "N", "In", "N", "Al", "N", "Al", "N", "Al", "N", "Al", "N", "In", "N", "Al", "N", "In", "N", "Al", "N", "In", "N", "Al", "N", "Al", "N", "Al", "N", "Al", "N", "In", "N", "Al", "N", "Al", "N", "In", "N", "Al", "N", "Al", "N", "Al", "N", "In", "N", "Al", "N", "In", "N", "Al", "N", "Al", "N", "In", "N", "In", "N", "Al", "N"], "positions_A": [[0.0, 1.847, 1.17], [0.0, 1.72, 3.303], [1.617, 0.917, 3.766], [1.758, 0.868, 0.563], [0.0, 1.837, 6.266], [0.0, 1.847, 8.186], [1.643, 0.924, 8.679], [1.625, 0.913, 5.687], [-1.622, 4.682, 1.165], [-1.744, 4.748, 3.072], [0.0, 3.768, 3.748], [0.0, 3.88, 0.587], [-1.636, 4.657, 6.274], [-1.641, 4.659, 8.161], [0.0, 3.751, 8.666], [0.0, 3.727, 5.889], [3.229, 1.851, 1.212], [3.229, 1.862, 3.162], [4.841, 0.917, 3.766], [4.7, 0.868, 0.563], [3.229, 1.868, 6.213], [3.229, 1.878, 8.109], [4.815, 0.924, 8.679], [4.833, 0.913, 5.687], [1.622, 4.682, 1.165], [1.744, 4.748, 3.072], [3.229, 3.749, 3.698], [3.229, 3.715, 0.634], [1.636, 4.657, 6.274], [1.641, 4.659, 8.161], [3.229, 3.717, 8.719], [3.229, 3.731, 5.632], [0.0, 1.847, 11.165], [0.0, 1.72, 13.298], [1.617, 0.917, 13.761], [1.758, 0.868, 10.558], [-1.622, 4.682, 11.16], [-1.744, 4.748, 13.067], [0.0, 3.768, 13.743], [0.0, 3.88, 10.582], [3.229, 1.851, 11.208], [3.229, 1.862, 13.157], [4.841, 0.917, 13.761], [4.7, 0.868, 10.558], [1.622, 4.682, 11.16], [1.744, 4.748, 13.067], [3.229, 3.749, 13.693], [3.229, 3.715, 10.63], [0.012, 1.877, 16.264], [0.129, 1.95, 18.446], [1.653, 0.951, 18.959], [1.75, 0.984, 15.51], [0.044, 1.859, 21.566], [-0.0, 1.848, 23.692], [1.639, 0.925, 24.112], [1.778, 0.867, 20.85], [-1.638, 4.655, 16.329], [-1.622, 4.655, 18.493], [0.014, 3.749, 19.028], [-0.024, 3.76, 15.421], [-1.597, 4.673, 21.515], [-1.626, 4.67, 23.444], [-0.013, 3.744, 24.064], [0.014, 3.875, 20.911], [3.207, 1.881, 16.209], [3.092, 1.96, 18.163], [4.791, 0.948, 18.96], [4.7, 1.003, 15.533], [3.225, 1.855, 21.582], [3.21, 1.862, 23.469], [4.804, 0.931, 24.104], [4.72, 0.857, 21.077], [1.63, 4.638, 16.268], [1.62, 4.507, 18.409], [3.214, 3.702, 19.0], [3.242, 3.578, 15.454], [1.614, 4.651, 21.581], [1.619, 4.651, 23.494], [3.232, 3.709, 24.047], [3.233, 3.709, 20.94], [0.012, 1.877, 26.739], [0.129, 1.95, 28.921], [1.653, 0.951, 29.434], [1.75, 0.984, 25.985], [-1.638, 4.655, 26.804], [-1.622, 4.655, 28.968], [0.014, 3.749, 29.503], [-0.024, 3.76, 25.896], [3.207, 1.881, 26.684], [3.092, 1.96, 28.638], [4.791, 0.948, 29.435], [4.7, 1.003, 26.008], [1.63, 4.638, 26.743], [1.62, 4.507, 28.884], [3.214, 3.702, 29.475], [3.242, 3.578, 25.929]]}, "superlattice_after_relaxing": {"cell_A": [[6.458, 0.0, 0.0], [-3.229, 5.593, 0.0], [0.0, 0.0, 30.705]], "symbols": ["In", "N", "Al", "N", "Al", "N", "Al", "N", "Al", "N", "In", "N", "Al", "N", "Al", "N", "Al", "N", "Al", "N", "Al", "N", "Al", "N", "Al", "N", "Al", "N", "Al", "N", "Al", "N", "In", "N", "Al", "N", "Al", "N", "In", "N", "Al", "N", "Al", "N", "Al", "N", "Al", "N", "In", "N", "Al", "N", "In", "N", "Al", "N", "In", "N", "Al", "N", "Al", "N", "Al", "N", "Al", "N", "In", "N", "Al", "N", "Al", "N", "In", "N", "Al", "N", "Al", "N", "Al", "N", "In", "N", "Al", "N", "In", "N", "Al", "N", "Al", "N", "In", "N", "In", "N", "Al", "N"], "positions_A": [[0.042, 1.86, 1.206], [0.003, 1.727, 3.32], [1.61, 0.92, 3.786], [1.789, 0.889, 0.534], [-0.004, 1.836, 6.249], [-0.004, 1.845, 8.148], [1.638, 0.921, 8.643], [1.624, 0.907, 5.681], [-1.619, 4.697, 1.159], [-1.757, 4.76, 3.056], [-0.018, 3.777, 3.752], [0.011, 3.894, 0.622], [-1.635, 4.654, 6.27], [-1.641, 4.653, 8.135], [-0.001, 3.746, 8.642], [-0.003, 3.726, 5.871], [3.224, 1.872, 1.277], [3.211, 1.874, 3.191], [4.839, 0.917, 3.762], [4.706, 0.882, 0.752], [3.23, 1.865, 6.199], [3.227, 1.875, 8.077], [4.814, 0.918, 8.643], [4.831, 0.912, 5.667], [1.634, 4.675, 1.22], [1.746, 4.733, 3.102], [3.229, 3.754, 3.724], [3.231, 3.711, 0.615], [1.633, 4.656, 6.256], [1.637, 4.654, 8.125], [3.224, 3.715, 8.685], [3.234, 3.732, 5.629], [-0.006, 1.835, 11.127], [-0.007, 1.7, 13.246], [1.634, 0.917, 13.676], [1.75, 0.863, 10.502], [-1.629, 4.678, 11.107], [-1.758, 4.746, 12.994], [-0.013, 3.762, 13.651], [-0.002, 3.872, 10.54], [3.226, 1.843, 11.137], [3.226, 1.853, 13.045], [4.813, 0.924, 13.698], [4.699, 0.859, 10.501], [1.62, 4.679, 11.118], [1.743, 4.748, 13.013], [3.228, 3.721, 13.603], [3.222, 3.712, 10.575], [0.022, 1.812, 16.368], [0.132, 1.933, 18.545], [1.658, 0.945, 19.024], [1.761, 0.968, 15.559], [0.049, 1.858, 21.576], [0.002, 1.851, 23.701], [1.64, 0.927, 24.101], [1.791, 0.866, 20.904], [-1.674, 4.659, 16.424], [-1.629, 4.654, 18.581], [0.016, 3.744, 19.072], [-0.016, 3.732, 15.725], [-1.592, 4.671, 21.538], [-1.624, 4.674, 23.457], [-0.011, 3.747, 24.051], [0.018, 3.875, 20.955], [3.208, 1.872, 16.259], [3.087, 1.961, 18.219], [4.781, 0.949, 19.016], [4.699, 0.987, 15.604], [3.231, 1.855, 21.616], [3.211, 1.866, 23.491], [4.807, 0.934, 24.091], [4.721, 0.857, 21.129], [1.671, 4.639, 16.376], [1.633, 4.507, 18.508], [3.218, 3.697, 19.069], [3.241, 3.565, 15.494], [1.618, 4.649, 21.603], [1.621, 4.653, 23.508], [3.235, 3.715, 24.036], [3.238, 3.703, 20.995], [0.012, 1.884, 26.694], [0.126, 1.967, 28.879], [1.654, 0.97, 29.359], [1.75, 0.99, 25.968], [-1.638, 4.663, 26.765], [-1.625, 4.67, 28.924], [0.01, 3.766, 29.44], [-0.024, 3.768, 25.88], [3.205, 1.891, 26.641], [3.083, 1.979, 28.577], [4.78, 0.969, 29.345], [4.699, 1.011, 25.993], [1.631, 4.645, 26.7], [1.616, 4.521, 28.841], [3.21, 3.711, 29.399], [3.244, 3.587, 25.911]]}, "run_times": ["r²SCAN+rVV10 relaxation of the 32-atom cell in our DFT code (32 atoms): 25 s on 16 vCPUs (Intel Xeon).", "HSE06 levels of the 32-atom cell in our DFT code (32 atoms): 45 s on 16 vCPUs (Intel Xeon).", "r²SCAN+rVV10 relaxation of a random cell of 256 atoms in our DFT code, 12 runs (256 atoms): 110 to 457 s each on 32 vCPUs (AMD EPYC, Intel Xeon).", "HSE06 levels of a random cell of 256 atoms in our DFT code, 6 runs (256 atoms): 87 to 141 s each on 32 vCPUs (AMD EPYC, Intel Xeon).", "HSE06 levels of a random cell of 256 atoms in our DFT code, 6 runs (256 atoms): 13 to 17 s each on one H100."]}